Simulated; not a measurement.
{"formula": "RbP3O8", "space_group": "P-3", "property": "refractive index and optical absorption", "method": {"name": "r²SCAN by independent particles, moved to HSE06's gap, without excitons, local fields, phonons or spin–orbit coupling", "program": "dft", "known_error": "In our tests on 54 crystals with direct gaps over 1.2 eV, it missed the refractive index measured below the gap by 3% on average, while Abbe numbers were about a quarter too high, and absorption near the edge was often only half the measured."}, "notes": ["The onsets share the error of HSE06's gap. In our tests on 19 crystals other than halides to which it gave over 6 eV, HSE06 missed the measured gap, mostly an edge of absorption, by 0.65 eV on average, and was usually too narrow.", "The remaining notes are on the crystal's structure and ground state.", "The gap in r²SCAN is typically 20 to 30% too narrow, by our tests."], "structure": {"cell": {"a": 4.534, "c": 8.762}, "sites": [["Rb", "1a", 0, 0, 0], ["P", "1b", 0, 0, 0.5], ["P", "2d", "1/3", "2/3", 0.3222], ["O", "2d", "1/3", "2/3", 0.1536], ["O", "6g", 0.0449, 0.3216, 0.3866]], "relaxed_in": "r²SCAN", "starting_structure": "a calculated one from the Open Quantum Materials Database"}, "values": {"refractive_index_at_long_wavelengths": 1.59, "electronic_permittivity": 2.52, "refractive_index_at_589_nm": 1.6, "refractive_index_at_589_nm_by_polarisation": {"across c": 1.59, "along c": 1.61}, "birefringence_at_long_wavelengths": 0.021, "birefringence_at_589_nm": 0.023, "abbe_number": 86, "onset_of_direct_absorption_at_1_per_μm_eV": 7.95, "onset_above_band_gap_eV": 0.72, "onset_of_direct_absorption_at_10_per_μm_eV": 8.25, "direct_absorption_at_589_nm_per_μm": 0, "efficiency_of_an_ideal_solar_cell_0.5_μm_thick_by_direct_absorption_percent": 0.0}, "ground_state": {"method": "r²SCAN", "program": "dft", "energy_above_hull_meV_per_atom": 0, "magnetic_order": "none"}, "notes_on_the_results": {"notes": ["Every transition is moved up by 1.22 eV, which makes the least direct gap 7.35 eV, as in HSE06. The band gap in HSE06 is 7.22 eV, and without phonons nothing is absorbed between the two.", "The transition across r²SCAN's least direct gap, at Γ, is forbidden or nearly so: its Kane energy 2|p|²/m is under 0.01 eV. The first transition at that point whose mean Kane energy is 1 eV or more lies 1.37 eV higher.", "Direct absorption that is under 1 per μm, but can still matter in a thick piece, begins at the least direct gap of 7.35 eV.", "Some polarisation reaches 1 per μm at 7.86 eV, and at 8.14 eV all of them do, a spread of 0.28 eV. By axis, it is first reached at 8.14 eV across c and 7.86 eV along c.", "Up to 14 eV, the mean ε₂, smoothed by 0.1 eV, has 5 peaks, of which the lowest in energy and the most prominent are 1.1 at 8.4 eV, 1.3 at 9.3 eV, 2.6 at 10.9 eV and 3.3 at 12.8 eV."]}, "run_times": {"this_property": ["HSE06 single point with band energies (12 atoms, 48 k-points, bands at 2 k-points): 10 s on 16 vCPUs (Intel Xeon 6975P-C).", "r²SCAN single point with independent-particle optics (12 atoms, 150 k-points, 75-point k-mesh for the optics, 74 bands, k·p interpolation between the k-points): 31 s on 4 vCPUs (Intel Xeon).", "r²SCAN single point with independent-particle optics (12 atoms, 150 k-points, 1 k-point for the optics, 25 empty bands): 16 s on 4 vCPUs (Intel Xeon).", "Together these used 5.8 vCPU-minutes."]}}